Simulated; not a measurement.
{"formula": "Sc4CoNi", "space_group": "C2/c", "property": "magnetic moments under pressure", "method": {"name": "r²SCAN, from cells of slightly less and more volume with the shape and atoms relaxed, at 0 K", "program": "dft", "known_error": "In our tests of r²SCAN on three strongly magnetic metals, the net moment's fall with pressure was within 12% of the measured one in two of them, but three times too small in YFe₂, and in 29 crystals whose d ln m/d ln V was 1 or more, another meta-GGA found no magnetic order in half, and typically differed by a factor of two in the rest."}, "notes": ["The remaining notes are on the crystal's structure and ground state.", "r²SCAN puts the magnetic metals Cr, Fe and Co too low in energy beside many of their compounds, so one that has been made can seem unstable, most of all where that element is among its competing phases.", "r²SCAN can give a metal moments that are too large, or that the real one lacks, and can choose the wrong order."], "caution": "Some of these results are doubtful; see the notes after them.", "values": {"log_moment_slope_with_log_volume": 3.25, "hydrostatic_bulk_modulus_GPa": 67.8}, "structure": {"cell": {"a": 8.113, "b": 12.029, "c": 5.646, "beta": 122.91}, "sites": [["Sc", "8f", 0.1284, 0.1761, 0.1001], ["Sc", "8f", 0.1992, 0.4355, 0.273], ["Co", "4e", 0, 0.9998, 0.25], ["Ni", "4e", 0, 0.6366, 0.25]], "relaxed_in": "r²SCAN", "starting_structure": "a calculated one from the Alexandria database"}, "ground_state": {"method": "r²SCAN", "program": "dft", "energy_above_hull_meV_per_atom": 67, "magnetic_order": "antiferromagnetic"}, "notes_on_the_results": {"notes": ["With 2% less and more volume (steps of 0.02 in ln V), and the shape and atoms relaxed, in the same magnetic order, the pressure changes by +1.41 and −1.31 GPa, which is a bulk modulus of 67.8 GPa. Each 1% of volume changes a by 0.36%, b by 0.40% and c by 0.33%, and the angles too.", "The integral of the spin density's size, which is 0.40 μB per atom, changes by −6.44% when squeezed and by +6.57% when stretched, so d ln m/d ln V is 3.25.", "In this method a strain lowers the structure's energy, so it is mechanically unstable, and these results are for it with its symmetry kept."]}, "run_times": {"this_property": ["r²SCAN relaxation in a fixed cell, 7 runs (24 atoms, 210 k-points, spin-polarised): from 2.5 min (1 step) to 7.9 min (4 steps) on 16 vCPUs (Intel Xeon), summing to 35 min."]}}